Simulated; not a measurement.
{"formula": "Ba6Al4(B6O13)(B6O14)(BO3)2", "space_group": "P-1", "property": "the gap in a hybrid whose share of exact exchange follows the crystal's screening", "method": {"name": "a dielectric-dependent hybrid, starting from the crystal as relaxed in r²SCAN", "program": "dft", "run_in": "DD-r²SCANH with spin–orbit coupling", "in_general": "DD-r²SCANH is r²SCAN with a share 1/ε∞ of exact exchange at every range. Elements beyond Ni bring spin–orbit coupling, except beside some lanthanides. Zero-point motion, narrowing wide gaps by up to 1 eV, is omitted. Allowing for both, over 39 solids (Riemelmoser et al., 2026, Nat. Commun. 17, 8323) its mean error was 0.1 eV for gaps under 4.5 eV and 0.4 above. HSE06 rivals it only below 2 eV. The DFT code gives the permittivity and the levels, and our own scripts find the band edges among them.", "caveats": ["This hybrid has no fitted number, but its authors chose r²SCAN as its base by agreement with measured band gaps, and this crystal may have been among those compared."]}, "notes": ["The DFT code calculated the crystal as relaxed in r²SCAN, with no atom moved, in the dielectric-dependent hybrid DD-r²SCANH, which here is r²SCAN with 37.0% exact exchange at every range."], "values": {"band_gap_by_DD-r²SCANH_in_eV": 8.36, "excess_of_the_least_direct_gap_over_the_band_gap_by_DD-r²SCANH_in_eV": 0, "electronic_permittivity_by_r²SCAN": 2.7}, "structure": {"cell": {"a": 7.025, "b": 13.926, "c": 14.756, "alpha": 86.63, "beta": 89.01, "gamma": 83.52}, "sites": [["Ba", "2i", 0.0434, 0.1458, 0.243], ["Ba", "2i", 0.0521, 0.6397, 0.242], ["Ba", "2i", 0.2097, 0.9046, 0.4536], ["Ba", "2i", 0.2162, 0.4083, 0.4529], ["Ba", "2i", 0.4271, 0.8863, 0.1751], ["Ba", "2i", 0.438, 0.3908, 0.1716], ["Al", "2i", 0.0503, 0.5923, 0.9662], ["Al", "2i", 0.0616, 0.1788, 0.9576], ["Al", "2i", 0.281, 0.6422, 0.627], ["Al", "2i", 0.288, 0.1408, 0.6279], ["B", "2i", -0.0019, 0.6094, 0.7705], ["B", "2i", 0.0096, 0.1152, 0.7738], ["B", "2i", 0.1562, 0.6714, 0.4452], ["B", "2i", 0.16, 0.1696, 0.447], ["B", "2i", 0.2302, 0.3666, 0.9333], ["B", "2i", 0.2541, 0.862, 0.9246], ["B", "2i", 0.4139, 0.4459, 0.6482], ["B", "2i", 0.4189, 0.1178, 0.0348], ["B", "2i", 0.4252, 0.6256, 0.0351], ["B", "2i", 0.4273, 0.9446, 0.6485], ["B", "2i", 0.4288, 0.7238, 0.3392], ["B", "2i", 0.429, 0.227, 0.339], ["B", "2i", 0.4746, 0.373, 0.8033], ["B", "2i", 0.4972, 0.1267, 0.1995], ["O", "2i", 0.0463, 0.3658, 0.1408], ["O", "2i", 0.0475, 0.8447, 0.143], ["O", "2i", 0.07, 0.8566, 0.947], ["O", "2i", 0.0699, 0.5941, 0.4249], ["O", "2i", 0.0786, 0.0921, 0.4226], ["O", "2i", 0.0797, 0.303, 0.9643], ["O", "2i", 0.0938, 0.9489, 0.2615], ["O", "2i", 0.1087, 0.4495, 0.2709], ["O", "2i", 0.117, 0.4607, 0.9501], ["O", "2i", 0.1441, 0.655, 0.7269], ["O", "2i", 0.1655, 0.1519, 0.7315], ["O", "2i", 0.1634, 0.1963, 0.5356], ["O", "2i", 0.1719, 0.7016, 0.5319], ["O", "2i", 0.227, 0.729, 0.3738], ["O", "2i", 0.2337, 0.2309, 0.3798], ["O", "2i", 0.2873, 0.6253, 0.9725], ["O", "2i", 0.2947, 0.1172, 0.9662], ["O", "2i", 0.2919, 0.3504, 0.8413], ["O", "2i", 0.3101, 0.8588, 0.8356], ["O", "2i", 0.3425, 0.5225, 0.593], ["O", "2i", 0.3514, 0.0209, 0.5947], ["O", "2i", 0.3724, 0.1033, 0.1245], ["O", "2i", 0.3953, 0.5989, 0.1253], ["O", "2i", 0.3912, 0.8717, 0.9898], ["O", "2i", 0.3981, 0.3504, 0.9942], ["O", "2i", 0.4062, 0.2103, 0.2412], ["O", "2i", 0.4203, 0.707, 0.2416], ["O", "2i", 0.4436, 0.8539, 0.6162], ["O", "2i", 0.4511, 0.3569, 0.6123], ["O", "2i", 0.4465, 0.4587, 0.7379], ["O", "2i", 0.4863, 0.9581, 0.7353], ["O", "2i", 0.495, 0.8162, 0.3526], ["O", "2i", 0.4997, 0.6816, 0.6516]], "relaxed_in": "r²SCAN", "starting_structure": "a measured one from the Crystallography Open Database"}, "notes_on_the_results": {"notes": ["That share is the inverse of the electronic permittivity, which by perturbation theory in r²SCAN is 2.70, the mean of the principal values 2.62, 2.71 and 2.78.", "Band gap in DD-r²SCANH, with spin–orbit coupling: 8.36 eV, direct, at Γ. Without the coupling the band gap is the same."]}, "run_times": {"this_calculation": ["r²SCAN DFPT permittivity and Born charges with their ground state (114 atoms, 8 k-points, further k-points of its own for the field's response): 2.7 min on 16 vCPUs (AMD EPYC).", "r²SCAN-based global hybrid single point with band energies (114 atoms, 3 k-points, bands at 7 k-points): 17 min on 32 vCPUs (AMD EPYC).", "r²SCAN+SOC single point with band energies (114 atoms, 6 k-points, with a search for the band edges over many further k-points): 2.2 min on 16 vCPUs (AMD EPYC).", "r²SCAN-based global hybrid+SOC single point (114 atoms, 3 k-points): 56 min on 32 vCPUs (AMD EPYC).", "Together these used 40 vCPU-hours."]}}